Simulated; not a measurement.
{"formula": "Rh3TeBr7", "space_group": "P3m1", "property": "band gap", "method": {"name": "HSE06, without phonons or spin–orbit coupling, but for the values that name the coupling", "program": "dft", "known_error": "In our tests on 13 compounds of Ru, Rh or Os without moments, to which it gave under 2.3 eV, HSE06's gap was always wider than the measured one, by 0.35 eV on average."}, "notes": ["HSE06's band edges were sought on its k-mesh, at points where the ground state's bands lie at or near their edges, and where its own levels pointed to a narrower gap. So a place that symmetry doesn't fix is usually taken from those bands, and is only rough.", "The change that spin–orbit coupling makes to the gap is from HSE06 made self-consistent with it.", "Coordinates of k are in the reciprocal axes of the conventional cell."], "structure": {"cell": {"a": 7.408, "c": 5.971}, "sites": [["Rh", "3d", 0.1669, 0.8331, 0], ["Te", "1a", 0, 0, 0.2369], ["Br", "1b", "1/3", "2/3", 0.7377], ["Br", "3d", 0.4926, 0.5074, 0.226], ["Br", "3d", 0.8402, 0.1598, 0.7719]], "relaxed_in": "r²SCAN+rVV10", "starting_structure": "a calculated one, made by putting other elements into a structure from the Materials Project or the Crystallography Open Database and relaxing it with the learned potential PET-OMat"}, "values": {"band_gap_eV": 2.09, "gap_type": "indirect", "valence_top_at": "K", "conduction_bottom_at": "near k = (0, 0.47, 0.37)", "least_direct_gap_eV": 2.19, "least_direct_gap_at": "near k = (0, 0.47, 0.37)", "band_gap_with_spin_orbit_eV": 2.06, "least_direct_gap_with_spin_orbit_eV": 2.12}, "ground_state": {"method": "r²SCAN+rVV10", "program": "dft", "energy_above_hull_meV_per_atom": 11, "band_gap_eV": 1.23, "band_gap_with_spin_orbit_eV": 1.19, "magnetic_order": "none"}, "run_times": {"this_property": ["HSE06 single point with band energies, 2 runs (11 atoms): 33 s (18 k-points, bands at 2 k-points) and 1.9 min (80 k-points, bands at 8 k-points) on 16 vCPUs (Intel Xeon).", "HSE06+SOC single point with band energies (11 atoms, 18 k-points, bands at 2 k-points): 2.1 min on 16 vCPUs (Intel Xeon).", "Together these used 74 vCPU-minutes."]}}